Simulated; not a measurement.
{"formula": "Ba2CoRuO6", "space_group": "I4/mmm", "property": "relaxed structure and formation energy", "method": {"name": "r²SCAN+U (U = 2.3 eV on Co)", "program": "dft", "known_error": "On oxides and halides with a U in our tests, it missed measured formation enthalpies by 0.03 eV per atom and volumes by 1% on average. Its competing phases and elements may have used any of our builds. Put on one zero, their energies agreed within 0.13 meV per atom in nine of ten, but about one magnetic run in fifty ended in another state."}, "notes": ["A learned potential took the relaxation's first steps, and DFT finished it. No distortion of lower symmetry was looked for, except any that an order of spins or orbitals brings, so the crystal may be unstable against one.", "The hull is built from a list of measured and predicted phases of these elements, in the same method. Most of those were relaxed by a learned potential and then loosely by DFT, which in a few left the potential's cell as it was.", "The energies of the metals with a U, and of O₂, F₂ and Cl₂, each have a shift that is fitted to measured formation enthalpies.", "The states at the Fermi level are averaged over about 0.1 eV.", "A label such as O1 counts that element's sites, in the structure's order.", "The formation energy is relative to bcc Ba, Co's fitted energy, hcp Ru and O₂'s fitted energy.", "The calculation leaves out spin–orbit coupling, which is strong on Ru, and can change or remove the moments, and with them the order and any gap.", "r²SCAN+U can choose the wrong magnetic order, or give one to a crystal that really has none.", "With a U, an order of the d orbitals can distort a crystal far more than it really does."], "caution": "Some of these results are doubtful; see the notes after them.", "structure": {"cell": {"a": 5.756, "c": 7.836}, "sites": [["Ba", "4d", 0, 0.5, 0.25], ["Co", "2a", 0, 0, 0], ["Ru", "2b", 0, 0, 0.5], ["O", "4e", 0, 0, 0.2523], ["O", "8h", 0.2619, 0.2619, 0]], "relaxed_in": "r²SCAN+U (U = 2.3 eV on Co)", "before_relaxation": {"source": "a calculated one from the Alexandria database", "space_group": "Fm-3m", "cell": {"a": 8.146}, "sites": [["Ba", "8c", 0.25, 0.25, 0.25], ["Co", "4a", 0, 0, 0], ["Ru", "4b", 0.5, 0.5, 0.5], ["O", "24e", 0.259, 0, 0]]}}, "values": {"formation_energy_eV_per_atom": -2.095, "energy_above_hull_meV_per_atom": 38, "band_gap_eV": 0.0, "states_at_fermi_level_per_eV_per_atom": 0.34, "unenhanced_sommerfeld_coefficient_mJ_per_K2_per_mol_of_atoms": 0.81, "density_g_per_cm3": 6.79, "volume_Å3_per_atom": 12.98, "magnetic_order": "antiferromagnetic", "kind_of_order_is_decided_in_this_method": true, "net_moment_μB_per_formula_unit": 0.0, "dimensions_of_bonding": 3, "is_polar": false, "nearest_neighbours_Å": {"Ru–O": 1.94, "Co–O": 1.98, "Ba–O": 2.83}, "neighbours": {"Ba": "12 O (8 at 2.83 and 4 at 2.88 Å) [BaO₁₂ cuboctahedron]", "Co": "6 O (2 at 1.98 and 4 at 2.13 Å) [CoO₆ octahedron]", "Ru": "6 O at 1.94 Å [RuO₆ octahedron]", "O1": "1 Ru at 1.94 Å, 1 Co at 1.98 Å (Ru–O–Co 180°) and 4 Ba at 2.88 Å", "O2": "1 Ru at 1.94 Å, 1 Co at 2.13 Å (Ru–O–Co 180°) and 4 Ba at 2.83 Å"}, "shortest_distances_of_other_pairs_Å": {"Ba–Co": 3.48, "Ba–Ru": 3.48, "Ba–Ba": 3.92, "Co–Ru": 3.92}, "lowest_mixture_of_other_formulas": [{"formula": "Ba3CoRu2O9", "space_group": "P6_3/mmc", "share_of_atoms": 0.75, "formation_energy_eV_per_atom": -2.18, "structure_is_from": "the Materials Project"}, {"formula": "BaCoO3", "space_group": "P6_3/mmc", "share_of_atoms": 0.25, "formation_energy_eV_per_atom": -1.956, "structure_is_from": "the Materials Project"}], "energy_above_that_mixture_meV_per_atom": 29}, "notes_on_the_results": {"notes": ["The crystal's relaxation began in space group Fm-3m with 10 atoms in the primitive cell, and didn't keep that symmetry.", "Through its 12 O, Ba shares faces with 6 Ba, 4 Co and 4 Ru, and corners with 12 Ba. Through its 6 O, Co shares faces with 8 Ba, and corners with 6 Ru. Through its 6 O, Ru shares faces with 8 Ba, and corners with 6 Co.", "The crystal lies 38 meV per atom above another structure of this formula, one from our own calculations in space group C2/m. That structure has a formation energy of −2.132 eV per atom and 13.4 Å³ per atom, and is listed with 20 atoms in its primitive cell. On its own mesh of k-points, that structure's gap is 0.9 eV in r²SCAN+U (a full calculation may find another magnetic order, and a gap that differs by about 1 eV).", "Against the structure on which the magnetic orders were first compared, the lowest one's relaxation strains the crystal by up to 2.7% and shifts atoms by up to 0.06 Å.", "Occupations of the d shells' natural orbitals, out of 1 for each spin, with U = 2.3 eV on Co: Co, majority 1.00 × 3, 0.99, 0.98 and minority 0.98, 0.78, 0.17, 0.12, 0.11.", "The electrons with a U may settle in several states, and this is the lowest that a search found in this cell. The orbitals with a U have less symmetry than the starting structure, and the atoms were free to follow.", "The crystal comes out as a metal with its U, which suits insulators: a U favours moments, and an order of charges or orbitals that would open a gap can be missed."]}, "run_times": {"relaxation_and_ground_state": ["The learned potential PET-OMat, first guess at the structure, which DFT may not use (10 atoms): 8 s on 4 vCPUs (AMD EPYC).", "r²SCAN+U single point, 2 runs (10 atoms, 4×4×4 k-mesh, spin-polarised): 19 to 22 s each on 4 vCPUs (Intel Xeon).", "r²SCAN+U search for the lowest filling of the orbitals, 3 runs (spin-polarised, light settings): from 49 s (20 atoms, 18 k-points) to 2.3 min (10 atoms, 3×3×3 k-mesh) on 4 vCPUs (Intel Xeon), summing to 4.4 min.", "r²SCAN+U single point, 15 runs: from 7 s (10 atoms, 4×4×4 k-mesh, spin-polarised) to 31 s (20 atoms, 24 k-points, spin-polarised, light settings) on 4 vCPUs, summing to 5.0 min.", "r²SCAN+U single point, 5 runs (spin-polarised, light settings): from 10 s to 28 s (both of those: 20 atoms, 108 k-points) on 16 vCPUs, summing to 80 s.", "r²SCAN+U relaxation, 9 runs (spin-polarised): from 14 s (10 atoms, 7×7×7 k-mesh, 4 steps) to 76 s (40 atoms, 108 k-points, 6 steps) on 16 vCPUs, summing to 6.3 min.", "r²SCAN+U single point with band energies (20 atoms, 392 k-points, bands at 148 k-points, spin-polarised): 34 s on 16 vCPUs (AMD EPYC).", "Together these used 2.9 vCPU-hours."]}}